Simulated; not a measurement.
{"formula": "Mn3Fe2Nb(PO4)6", "space_group": "P1", "property": "band gap", "method": {"name": "HSE06, without phonons or spin–orbit coupling", "program": "dft", "known_error": "In our tests on 44 magnetic insulators of 3d metals, HSE06 missed the measured gap, mostly an edge of absorption, by 0.7 eV on average, and was usually too wide."}, "notes": ["Whether the gap is direct is judged in the zone of the magnetic cell, which is twice as large as the crystal's primitive cell and folds its bands.", "The remaining notes are on the crystal's structure and ground state.", "r²SCAN+U can choose the wrong magnetic order, or give one to a crystal that really has none.", "With a U, an order of the d orbitals can distort a crystal far more than it really does."], "caution": "The crystal's structure or ground state is in some doubt; see the notes after the results.", "structure": {"cell": {"a": 8.238, "b": 8.514, "c": 8.633, "alpha": 60.82, "beta": 62.09, "gamma": 89.42}, "sites": [["Mn", "1a", 0, 0, 0], ["Mn", "1a", 0.1359, 0.6974, 0.5899], ["Mn", "1a", 0.5053, 0.4986, 0.9981], ["Fe", "1a", 0.0858, 0.378, 0.2552], ["Fe", "1a", 0.5721, 0.851, 0.2904], ["Nb", "1a", 0.6398, 0.211, 0.5767], ["P", "1a", 0.2921, 0.3951, 0.504], ["P", "1a", 0.317, 0.8092, 0.788], ["P", "1a", 0.3285, 0.1098, 0.074], ["P", "1a", 0.8146, 0.8793, 0.8067], ["P", "1a", 0.8187, 0.6064, 0.501], ["P", "1a", 0.8256, 0.3082, 0.0838], ["O", "1a", 0.0029, 0.4599, 0.8916], ["O", "1a", 0.0135, 0.6678, 0.4638], ["O", "1a", 0.126, 0.247, 0.7119], ["O", "1a", 0.1401, 0.0397, 0.107], ["O", "1a", 0.1425, 0.855, 0.9058], ["O", "1a", 0.2742, 0.4175, 0.3264], ["O", "1a", 0.3131, 0.6186, 0.9536], ["O", "1a", 0.3152, 0.2786, 0.0975], ["O", "1a", 0.3303, 0.5883, 0.4761], ["O", "1a", 0.3325, 0.7979, 0.6092], ["O", "1a", 0.3804, 0.962, 0.2192], ["O", "1a", 0.4829, 0.3412, 0.48], ["O", "1a", 0.4908, 0.1789, 0.8432], ["O", "1a", 0.4994, 0.9677, 0.6732], ["O", "1a", 0.6303, 0.7305, 0.923], ["O", "1a", 0.6368, 0.351, 0.117], ["O", "1a", 0.6545, 0.5326, 0.7176], ["O", "1a", 0.7833, 0.7581, 0.338], ["O", "1a", 0.8072, 0.1153, 0.1086], ["O", "1a", 0.8084, 0.9013, 0.9765], ["O", "1a", 0.8153, 0.0748, 0.6454], ["O", "1a", 0.8344, 0.4402, 0.4615], ["O", "1a", 0.8384, 0.2758, 0.2761], ["O", "1a", 0.9925, 0.8439, 0.6769]], "relaxed_in": "r²SCAN+U (U = 1.7 eV on Mn and 2.5 eV on Fe)", "starting_structure": "a calculated one from the Materials Project"}, "values": {"band_gap_eV": 1.69, "gap_type": "direct", "least_direct_gap_eV": 1.69, "sizes_of_the_largest_moments_within_atomic_spheres_μB": {"Fe": 3.46, "Mn": 3.32}}, "ground_state": {"method": "r²SCAN+U", "program": "dft", "energy_above_hull_meV_per_atom": 65, "band_gap_eV": 0.79, "magnetic_order": "antiferromagnetic"}, "notes_on_the_results": {"notes": ["The remaining notes are on the crystal's structure and ground state.", "The crystal's relaxation began in space group R3 with 36 atoms in the primitive cell, and didn't keep that symmetry."]}, "run_times": {"this_property": ["HSE06 single point with band energies (72 atoms, 6 k-points, bands at 6 k-points, spin-polarised): 2.7 min on 32 vCPUs (AMD EPYC)."]}}